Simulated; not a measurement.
{"film": "amorphous Ga₂O₃", "defect": "one H in an oxygen vacancy", "method": "Plane-wave PAW DFT in VASP 6.6.1, with the potentials In_d, Ga_d_GW, Zn, O and H, at 450 eV, in a periodic amorphous cell of about 72 metal atoms, made self-consistent at the one k-point (¼, ¼, ¼). Each run begins with a rough one in PBEsol, which in a charged cell gives a BRMIX warning, as it starts from neutral atoms. Every run is a single point at a structure that r²SCAN relaxed in our DFT code, in a cell that a learned potential had quenched. A defect's structure is a minimum from a search about one site. It needn't be the lowest there, nor its charge the stable one. The cell has one defect for about 100 O, and a uniform background cancels any charge. Its O are matched to the perfect film's by the least movement, which also names any vacant site, and a distance from the defect is from the nearest of that site and its H. r²SCAN and LAK are meta-GGAs, and HSE06 is a screened hybrid. A shift is a core electron's binding energy, as XPS sees it, less its element's mean in the perfect cell. An initial-state shift has no hole, and is that of the depth of r²SCAN's 1s level, for the metals too. A shift with the hole comes from the cost in total energy of taking an electron from one atom's O 1s, In 3d, Ga 2p or Zn 2p shell and out of the cell, while the valence electrons relax, without spin, and the atoms and the other core electrons are held. That cost less the 1s level's depth is set against its mean over eight O, or two atoms of that metal, drawn at random from the perfect cell, and the difference is added to the initial-state shift. A defect's cell is aligned with the perfect one on the levels of the half of the atoms that lie furthest from the defect. The atoms described are any hydroxyl's O, the nearest metal to any H on metal and, where electrons are trapped, the nearby metal or pair of metals whose spheres gain most s electrons in r²SCAN. Beside an H, those must also match the metals that hold the electrons in our DFT code. If that leaves no O or no metal, the most changed one is added, which is that within 4 Å whose 1s level the defect moves most, up or down. In, Ga and Zn count as bonded to O within 2.65, 2.35 and 2.5 Å, and to H within 2.45, 2.2 and 2.25, and H to O within 1.3.", "film's_making": "The film is modelled by 8 cubic, periodic and stoichiometric cells of 180 atoms, with no surface and no hydrogen of their own. A learned potential cooled each from a melt, at 10 K/ps from 1,900 to 700 K, at no pressure. r²SCAN relaxed the cells to zero pressure, though a cube keeps a shear stress of about 1 GPa, and aged them: it put a vacancy (neutral, and +2) or a proton at each O, or a hydride beside each metal atom, relaxed, undid that and relaxed again, and kept any form that was over 0.04 eV lower with no O–O or metal–metal bond. A wider search can still find lower ones. A sputtered or ALD film isn't made so, and its structure may differ.", "known_errors": "An initial-state shift can have the wrong sign beside a defect: in our first 450 or so defects, r²SCAN's hole added 0.4 to 1.0 eV at a hydroxyl, and took 0.3 to 1.0 eV from a metal with trapped electrons, 0.2 ± 0.1 from a hydride's metal and 0.1 ± 0.2 from an O beside a vacancy. Beside a charged defect that was alone, with no free carriers, the shifts would be roughly 0.2 eV higher for each positive charge and lower for each negative one, which can be 100% of them, and that isn't added. The few drawn atoms leave the zero of the shifts with a hole unsure by about 0.04 eV, or 8% of a shift of 0.5 eV. In five defects' cells, a cutoff of 600 eV or four k-points moved r²SCAN's shifts by at most 0.01 eV, or 2% of their mean size. Between gases, such shifts were within about 5% of those of PySCF with all electrons, though each metal had only two or three gases. No larger cell was tried, and no second code has repeated a film.", "lab_check": "Against hydroxyls' measured O 1s shifts in eight crystalline hydroxides and oxyhydroxides, r²SCAN's were 14% (0.16 eV) off on average, mostly too small, which passes our bar of 25%. LAK's and HSE06's were 12% off. In amorphous InGaZnO₄, ZnGa₂O₄ and ZnAl₂O₄, seven separations of O 1s from a metal's line, less the same in that metal's own oxide, were 92% (0.23 eV) off in r²SCAN, which misses that bar, though the sources themselves scatter by 0.1 to 0.3 eV. The shifts of metal–metal bonds in GaSe and InSe had the right sign and were 33% too small, but are too few for a test. No shift at a vacancy or a hydride was checked.", "series": "XPS shifts: single H atoms in oxygen vacancies in amorphous Ga₂O₃", "cell": {"name": "cell 4, site 93", "atoms_with_no_defect": "Ga72 O108", "side_Å": 12.82, "film's_density_g/cm³": 5.26}, "charge": "+1", "hydrogen_is": "H on metal", "metals_about_the_vacant_site_in_the_perfect_film": "Ga4", "atoms_within_4_Å_of_the_defect_or_described_below,_by_their_numbers_in_this_cell,_xyz_in_Å": "the vacant site: -0.52 -0.05 -0.13; H 179: 0.00 0.00 0.00; Ga 41: 0.36 1.41 0.56; Ga 31: 0.31 -1.71 0.81; O 113: 0.89 -1.73 -0.97; Ga 38: -0.37 -0.98 -2.14; Ga 45: -2.52 1.00 -0.57; O 131: -1.98 -0.05 -2.02; O 94: -1.44 2.03 0.58; O 88: -1.29 -1.22 1.85; O 110: 0.78 1.03 2.32; O 176: 0.56 0.75 -2.50; O 79: 1.46 2.63 -0.06; O 125: 1.82 -1.67 1.85; O 139: -3.60 -0.11 0.36; O 134: -1.51 -2.69 -1.88; Ga 10: -3.01 -0.46 2.08; O 135: -0.44 -3.40 0.87; Ga 49: 1.62 -0.38 3.17; Ga 7: 2.37 0.38 -2.73; Ga 16: -0.62 -3.90 -0.87; O 157: -3.30 2.44 -1.43; O 90: 3.91 -0.51 0.21; O 99: 0.52 -1.81 -3.53", "atoms": [{"line": "O 1s of atom 131", "is": "the most changed O within 4 Å", "neighbours_(and_how_many_O_each_metal_has)": "Ga at 1.86 Å (5 O), Ga at 1.87 Å (4 O), Ga at 1.90 Å (4 O)", "from_the_defect_Å": 2.38, "in_the_perfect_film": "Ga at 1.84 Å (4 O), Ga at 1.89 Å (6 O), Ga at 1.90 Å (5 O)", "moved_from_there_Å": 0.22, "initial-state_shift_in_r²SCAN_eV": 0.57, "of_which_the_change_from_the_perfect_film_eV": 0.77, "shift_with_the_hole_eV": {"r²SCAN": 0.63, "LAK": 0.67, "HSE06": 0.66}}, {"line": "Ga 2p of atom 41", "is": "the nearest metal to an H on metal", "neighbours": "O at 1.76, 1.85 and 1.90 Å; H at 1.56 Å; nearest metal Ga at 3.09 Å", "from_the_defect_Å": 1.56, "in_the_perfect_film": "O at 1.77, 1.85, 1.86 and 1.87 Å; nearest metal Ga at 2.90 Å", "moved_from_there_Å": 0.1, "initial-state_shift_in_r²SCAN_eV": 0.14, "of_which_the_change_from_the_perfect_film_eV": 0.22, "shift_with_the_hole_eV": {"r²SCAN": 0.02, "LAK": -0.03, "HSE06": 0.01}}], "other_atoms_within_4_Å": {"columns": "the atom (and its neighbours), its distance from the defect in Å, its initial-state shift in r²SCAN, and the change in that from the perfect film, in eV", "rows": ["Ga 31 (4 O and 1 H, was 5 O) 1.92 0.33 0.41", "O 113 (Ga3) 2.17 -0.02 0.73", "Ga 38 (5 O, was 6 O) 2.22 -0.01 0.50", "Ga 45 (4 O, was 5 O) 2.31 0.50 0.42", "O 94 (Ga3) 2.39 0.92 0.60", "O 88 (Ga3) 2.43 0.19 0.47", "O 110 (Ga3) 2.66 0.36 -0.06", "O 176 (Ga3) 2.67 0.13 0.20", "O 79 (Ga2) 3.01 -0.48 -0.01", "O 125 (Ga3) 3.08 0.42 0.17", "O 139 (Ga3) 3.12 0.25 0.20", "O 134 (Ga3) 3.32 -0.02 0.26", "Ga 10 (4 O) 3.36 0.26 0.19", "O 135 (Ga3) 3.50 0.04 0.13", "Ga 49 (4 O) 3.58 0.31 0.05", "Ga 7 (4 O) 3.64 0.17 0.06", "Ga 16 (4 O) 3.92 -0.29 0.15", "O 157 (Ga3) 3.95 0.60 0.33", "O 90 (Ga3) 3.95 0.42 0.04", "O 99 (Ga3) 3.97 -0.42 0.29"]}, "initial-state_shifts_in_r²SCAN_of_the_cell's_107_O": {"mean_change_from_the_perfect_film_of_the_14_within_4_Å_eV": 0.29, "greatest_eV": {"here": 0.92, "at_the_same_sites_in_the_perfect_film": 0.87}, "number_over_+0.8_eV": {"here": 3, "at_the_same_sites_in_the_perfect_film": 2}}, "rough_addition_to_the_shifts_beside_the_defect_if_it_were_alone,_with_no_background_or_free_carriers,_as_a_point_charge_in_the_film's_calculated_static_permittivity_eV": 0.23, "mean_seconds_for_one_hole_on_16_vCPUs,_with_the_last_two_starting_from_r²SCAN's_orbitals": {"the start in PBEsol": 339, "r²SCAN": 476, "LAK": 450, "HSE06": 3094}, "run_times": ["r²SCAN ground state, with core levels and field gradients, in VASP, 2 runs (180 atoms): 483 to 699 s each on 16 vCPUs (AMD EPYC, Intel Xeon).", "single points with a core hole in r²SCAN, then LAK, then HSE06, in VASP, 2 runs (180 atoms): 4,247 to 4,472 s each on 16 vCPUs (AMD EPYC).", "LAK ground state, with core levels and field gradients, in VASP (180 atoms): 441 s on 16 vCPUs (AMD EPYC).", "HSE06 ground state, with core levels and field gradients, in VASP (180 atoms): 2,795 s on 16 vCPUs (Intel Xeon)."]}